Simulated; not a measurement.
{"material": "amorphous SiO₂/largely crystalline HfO₂ with an oxide layer of 50% B and 50% Mg", "family": "dipole layers between amorphous silica and largely crystalline hafnia", "design": {"dopant": "Mg", "codopant": "B", "share": 50}, "added_cations_1e14_per_cm2": {"B": 3.63, "Mg": 3.63}, "method": "Learned potentials made this structure. NEP89 quenched the two films, and PET-MAD relaxed them, and then, with every mass set to 25 u, melted the middle of the stack at 5000 K, held it at 3200 K for 4.5 ps, cooled it to 1400 K in 9 ps and then to 100 K, and relaxed it. r²SCAN at 500 eV (PAW, Γ point, dipole correction) then relaxed it for up to 12 steps, towards 0.12 eV/Å. Atoms tagged 0 stayed where the potentials put them, and those tagged 2 moved as one body. The undoped stacks' and crystalline oxides' values were calculated beforehand in the DFT code, with the same PAW files. A threshold shift is the vacuum step of a blank, which is the same stack with a layer of HfO₂, less this stack's.", "check_against_measurements": "This method missed its check: for six elements, differences between mean shifts were 0.32 V off, where 0.25 was allowed and predicting no change gives 0.44. That supports a large change's direction, and not its size. The other quantities are unchecked.", "limits": "There is no silicon channel, gate metal or fixed charge, and the layer was put at the interface by hand. The potentials have no explicit long-range electrostatics. PET-MAD's energies favour large dipoles more than r²SCAN's do, so it probably exaggerates differences between layers. The slab's free faces can set its gap. The melt's height is fixed by an assumed volume for each oxide, which the added thickness mostly repeats.", "note": "This is one small glass. Its step scatters from glass to glass by 0.6 to 1.2 V, depending on the layer, so only the mean of many is a prediction. A state's shares are as the DFT code divides it among the atoms, and another division would give other shares.", "zero_of_the_shifts": "The blank only adds HfO₂ to HfO₂, which should shift nothing, yet its vacuum step lies 0.26 ± 0.05 V from that of the stack with no layer, for an unknown cause. So the zero of these shifts is unsure by about that much, and those from the blank were mostly more negative than the measured ones. This layer's mean shift is negative from the blank and positive from the stack with no layer, so the calculation doesn't show which way it moves a threshold.", "threshold_shift_of_all_cells_V": {"mean": -0.23, "standard_error": 0.079, "cells": 127, "mean_from_the_stack_with_no_layer": 0.039}, "r2SCAN": {"vacuum_step_hafnia_less_silica_eV": -2.092, "slab_gap_eV": 3.162, "highest_filled_state_shares": {"O": 0.92, "Si": 0.08, "Hf": 0.0, "B": 0.0, "Mg": 0.0}, "lowest_empty_state_shares": {"O": 0.39, "Si": 0.0, "Hf": 0.6, "B": 0.0, "Mg": 0.0}, "threshold_shift_V": 0.723, "largest_force_left_eV_per_angstrom": 0.031, "dopants": {"B": {"effective_coordination_number": 3.16, "oxygen_bond_angstrom": 1.394, "share_of_its_oxygens_on_Si": 0.17, "share_of_its_oxygens_on_Hf": 0.83}, "Mg": {"effective_coordination_number": 4.33, "oxygen_bond_angstrom": 2.02, "share_of_its_oxygens_on_Si": 0.16, "share_of_its_oxygens_on_Hf": 0.84}}, "Si_O_Si_bridges": 43, "oxygens_on_one_Si": 9, "O_O_bonds": 0}, "structure_from_the_learned_potentials": {"cell_angstrom": [10.5, 10.5, 28.0], "elements": "O O Si O O O O Si Si O O Si O O O Si O O Si Si Si O O Si O O O Si O O Si Si O O O O O Si Si O O O Si Si O O Si O O Si O O O O O O O O O Si O Si Si O O O O Si Si O O Si Hf O O O Hf Hf O O O Hf O Hf O Hf Hf O O Hf Hf O O O O Hf O O O O Hf Hf O Hf Hf O O O O O O O O O Hf Hf Hf Hf O O O O O Hf O O Hf O O O O Hf O O O Hf Hf O O O Hf O O O O B O O B O O B O O O B Mg O Mg Mg Mg O", "tags": "100010111010110001101101111100110011101101010001000101011110010100001000112212121111212222222122211212122112112211121222122111111112122211221221111111111111111111", "positions_angstrom": [[9.702, 2.585, 10.377], [0.514, 7.755, 7.827], [7.578, 5.099, 5.866], [5.448, 2.96, 7.22], [9.926, 10.426, 10.985], [6.96, 9.418, 5.649], [9.824, 7.823, 11.772], [9.611, 3.312, 11.853], [2.702, 0.499, 9.305], [1.35, 4.02, 5.282], [1.475, 9.381, 12.274], [0.034, 3.964, 6.266], [1.301, 1.261, 9.566], [8.438, 1.746, 16.408], [3.249, 5.728, 5.512], [6.077, 6.374, 8.12], [7.47, 6.648, 5.292], [9.982, 6.238, 9.674], [10.23, 1.13, 9.905], [3.808, 7.034, 6.276], [6.682, 2.642, 11.702], [8.113, 2.876, 12.369], [5.039, 7.69, 5.447], [9.791, 8.99, 15.091], [1.316, 6.165, 11.657], [6.67, 1.774, 10.316], [7.914, 2.871, 8.111], [5.139, 4.94, 10.459], [6.71, 7.757, 7.553], [0.316, 5.029, 7.457], [7.158, 1.732, 8.765], [3.009, 9.296, 11.731], [4.504, 6.445, 7.65], [2.979, 3.756, 7.353], [0.242, 2.697, 12.733], [3.317, 0.031, 10.721], [7.342, 5.406, 15.157], [4.164, 3.02, 8.177], [10.234, 6.315, 11.28], [9.732, 9.723, 13.616], [4.05, 3.232, 5.029], [2.046, 6.118, 9.174], [5.555, 2.891, 5.614], [10.357, 9.34, 12.151], [9.461, 0.794, 8.46], [3.743, 1.508, 8.585], [9.966, 0.881, 6.93], [4.104, 9.326, 12.909], [0.534, 10.145, 6.618], [2.902, 4.169, 5.762], [2.411, 9.718, 8.357], [6.027, 6.069, 9.706], [6.595, 4.036, 5.102], [6.108, 4.215, 11.568], [0.008, 2.388, 6.654], [3.374, 5.701, 15.528], [5.439, 7.046, 13.337], [3.82, 5.525, 11.147], [3.096, 7.962, 10.812], [0.559, 6.25, 8.468], [9.084, 4.483, 5.7], [4.826, 8.341, 14.006], [1.488, 8.949, 7.272], [4.636, 3.768, 9.498], [8.576, 0.774, 6.12], [6.12, 1.372, 5.439], [6.996, 5.216, 7.401], [7.029, 0.372, 6.375], [2.576, 6.449, 10.681], [2.605, 8.134, 6.386], [6.599, 0.377, 7.999], [6.583, 7.89, 5.928], [1.73, 1.836, 17.665], [5.166, 6.958, 16.635], [6.488, 5.514, 22.963], [1.569, 0.266, 21.157], [4.18, 3.739, 18.825], [2.68, 9.012, 21.439], [9.423, 7.431, 14.84], [9.346, 3.764, 20.958], [8.108, 5.53, 19.395], [1.678, 9.126, 17.465], [8.251, 1.995, 19.232], [9.168, 3.811, 18.899], [4.046, 2.015, 22.927], [9.305, 5.763, 15.822], [0.094, 0.262, 22.544], [4.099, 0.266, 20.963], [9.294, 2.015, 22.918], [2.683, 2.015, 21.448], [7.93, 5.513, 21.435], [9.293, 5.518, 22.914], [6.489, 9.008, 22.963], [2.818, 2.072, 19.362], [1.237, 2.014, 22.971], [5.344, 0.26, 22.548], [4.096, 3.762, 20.964], [8.347, 9.084, 19.089], [5.24, 3.834, 16.823], [6.815, 3.761, 21.156], [4.194, 7.184, 18.865], [5.343, 7.26, 22.541], [3.128, 0.171, 17.454], [5.344, 3.761, 22.549], [7.932, 2.012, 21.441], [2.06, 2.018, 15.672], [9.498, 4.987, 11.878], [1.566, 3.763, 21.158], [5.393, 5.478, 18.847], [2.998, 8.96, 19.337], [9.344, 7.262, 20.952], [6.816, 0.262, 21.154], [2.899, 7.336, 17.234], [8.012, 3.916, 17.137], [3.607, 3.396, 15.521], [0.091, 3.763, 22.546], [6.712, 8.806, 16.712], [2.68, 5.515, 21.441], [1.236, 5.516, 22.965], [9.348, 0.267, 20.956], [10.027, 5.518, 17.798], [4.094, 7.261, 20.957], [6.489, 2.01, 22.967], [4.551, 0.102, 18.853], [9.61, 3.667, 15.409], [0.512, 7.799, 18.379], [8.784, 0.367, 18.1], [5.24, 2.003, 18.608], [0.17, 2.927, 18.106], [2.819, 5.563, 19.315], [7.898, 7.021, 17.168], [0.091, 7.263, 22.538], [8.697, 9.52, 16.253], [1.563, 7.264, 21.146], [4.046, 9.011, 22.914], [7.93, 9.012, 21.433], [6.449, 5.421, 17.02], [5.82, 1.85, 12.824], [6.814, 7.262, 21.146], [1.238, 9.01, 22.963], [9.191, 7.236, 18.837], [9.295, 9.014, 22.909], [4.044, 5.516, 22.919], [0.362, 0.221, 17.964], [6.664, 0.15, 17.535], [8.737, 3.041, 16.242], [0.968, 5.9, 15.711], [2.079, 4.263, 14.371], [2.056, 5.398, 15.108], [0.769, 9.15, 15.725], [5.942, 9.104, 14.97], [5.348, 2.439, 13.963], [4.989, 3.78, 13.975], [3.611, 8.03, 15.077], [5.45, 8.757, 18.486], [3.755, 7.045, 16.04], [0.708, 2.852, 14.495], [2.739, 3.764, 17.39], [1.516, 5.816, 17.748], [6.266, 1.955, 16.82], [6.145, 5.34, 13.558], [5.049, 1.806, 15.145]]}, "structure_after_r2SCAN": {"cell_angstrom": [10.5, 10.5, 28.0], "elements": "O O Si O O O O Si Si O O Si O O O Si O O Si Si Si O O Si O O O Si O O Si Si O O O O O Si Si O O O Si Si O O Si O O Si O O O O O O O O O Si O Si Si O O O O Si Si O O Si Hf O O O Hf Hf O O O Hf O Hf O Hf Hf O O Hf Hf O O O O Hf O O O O Hf Hf O Hf Hf O O O O O O O O O Hf Hf Hf Hf O O O O O Hf O O Hf O O O O Hf O O O Hf Hf O O O Hf O O O O B O O B O O B O O O B Mg O Mg Mg Mg O", "tags": "100010111010110001101101111100110011101101010001000101011110010100001000112212121111212222222122211212122112112211121222122111111112122211221221111111111111111111", "positions_angstrom": [[9.654, 2.595, 10.315], [0.514, 7.755, 7.827], [7.578, 5.099, 5.866], [5.448, 2.96, 7.22], [9.891, 10.428, 10.963], [6.96, 9.418, 5.649], [9.792, 7.805, 11.74], [9.58, 3.294, 11.798], [2.688, 0.509, 9.294], [1.35, 4.02, 5.282], [1.418, 9.381, 12.264], [0.034, 3.964, 6.266], [1.287, 1.272, 9.557], [8.294, 1.635, 16.291], [3.249, 5.728, 5.512], [6.077, 6.374, 8.12], [7.47, 6.648, 5.292], [9.981, 6.217, 9.669], [10.217, 1.135, 9.895], [3.808, 7.034, 6.276], [6.669, 2.635, 11.66], [8.09, 2.872, 12.343], [5.039, 7.69, 5.447], [9.655, 8.88, 14.998], [1.303, 6.158, 11.656], [6.681, 1.801, 10.267], [7.925, 2.871, 8.045], [5.123, 4.952, 10.443], [6.71, 7.757, 7.553], [0.316, 5.029, 7.457], [7.18, 1.742, 8.723], [2.946, 9.299, 11.705], [4.504, 6.445, 7.65], [2.979, 3.756, 7.353], [0.208, 2.61, 12.629], [3.274, 0.044, 10.721], [7.209, 5.283, 15.068], [4.164, 3.02, 8.177], [10.224, 6.3, 11.271], [9.627, 9.682, 13.567], [4.05, 3.232, 5.029], [2.041, 6.104, 9.168], [5.555, 2.891, 5.614], [10.302, 9.327, 12.114], [9.461, 0.794, 8.46], [3.743, 1.508, 8.585], [9.966, 0.881, 6.93], [4.04, 9.321, 12.879], [0.534, 10.145, 6.618], [2.902, 4.169, 5.762], [2.411, 9.718, 8.357], [6.022, 6.076, 9.707], [6.595, 4.036, 5.102], [6.086, 4.207, 11.548], [0.008, 2.388, 6.654], [3.246, 5.61, 15.4], [5.345, 6.998, 13.248], [3.806, 5.53, 11.138], [3.039, 7.97, 10.786], [0.559, 6.25, 8.468], [9.084, 4.483, 5.7], [4.736, 8.284, 13.93], [1.488, 8.949, 7.272], [4.621, 3.777, 9.493], [8.576, 0.774, 6.12], [6.12, 1.372, 5.439], [6.996, 5.216, 7.401], [7.029, 0.372, 6.375], [2.557, 6.444, 10.673], [2.605, 8.134, 6.386], [6.599, 0.377, 7.999], [6.583, 7.89, 5.928], [1.604, 1.725, 17.547], [5.045, 6.832, 16.53], [6.364, 5.399, 22.844], [1.445, 0.151, 21.038], [4.057, 3.622, 18.708], [2.556, 8.898, 21.319], [9.254, 7.335, 14.725], [9.222, 3.649, 20.839], [7.975, 5.414, 19.27], [1.548, 9.015, 17.363], [8.127, 1.886, 19.117], [9.043, 3.692, 18.78], [3.922, 1.901, 22.808], [9.177, 5.659, 15.704], [-0.03, 0.148, 22.425], [3.975, 0.152, 20.844], [9.17, 1.901, 22.799], [2.559, 1.901, 21.328], [7.806, 5.398, 21.316], [9.169, 5.404, 22.795], [6.365, 8.894, 22.844], [2.689, 1.958, 19.246], [1.113, 1.899, 22.852], [5.22, 0.145, 22.428], [3.972, 3.648, 20.844], [8.216, 8.969, 18.972], [5.116, 3.722, 16.721], [6.691, 3.646, 21.037], [4.057, 7.064, 18.748], [5.219, 7.146, 22.422], [3.002, 0.053, 17.342], [5.22, 3.647, 22.429], [7.808, 1.898, 21.321], [1.941, 1.908, 15.567], [9.502, 4.964, 11.874], [1.442, 3.649, 21.038], [5.254, 5.363, 18.749], [2.862, 8.844, 19.224], [9.22, 7.148, 20.832], [6.692, 0.147, 21.034], [2.773, 7.222, 17.115], [7.89, 3.805, 17.029], [3.48, 3.305, 15.402], [-0.033, 3.649, 22.427], [6.595, 8.681, 16.637], [2.556, 5.4, 21.322], [1.112, 5.401, 22.846], [9.224, 0.152, 20.837], [9.904, 5.409, 17.687], [3.97, 7.146, 20.838], [6.365, 1.895, 22.848], [4.42, -0.013, 18.74], [9.473, 3.552, 15.29], [0.391, 7.682, 18.282], [8.656, 0.257, 17.982], [5.113, 1.885, 18.5], [0.045, 2.818, 17.985], [2.676, 5.452, 19.195], [7.778, 6.904, 17.066], [-0.033, 7.148, 22.419], [8.579, 9.406, 16.174], [1.439, 7.149, 21.027], [3.922, 8.897, 22.794], [7.806, 8.898, 21.314], [6.335, 5.295, 16.936], [5.792, 1.809, 12.744], [6.69, 7.148, 21.026], [1.114, 8.896, 22.844], [9.065, 7.126, 18.726], [9.171, 8.899, 22.789], [3.92, 5.401, 22.799], [0.236, 0.114, 17.832], [6.528, 0.035, 17.443], [8.601, 2.93, 16.125], [0.831, 5.8, 15.572], [1.955, 4.154, 14.258], [1.93, 5.301, 14.978], [0.636, 8.99, 15.634], [5.851, 9.023, 14.907], [5.243, 2.37, 13.856], [4.874, 3.707, 13.876], [3.515, 7.949, 14.986], [5.318, 8.634, 18.394], [3.643, 6.941, 15.925], [0.585, 2.737, 14.408], [2.622, 3.648, 17.277], [1.383, 5.73, 17.622], [6.121, 1.817, 16.69], [6.028, 5.283, 13.472], [4.908, 1.713, 15.018]]}, "run_times": ["melt and quench of 2 cells with the learned potential PET-MAD, 64 runs (162 atoms): 2,674 to 4,575 s each on 4 vCPUs (AMD EPYC, Intel Xeon).", "r²SCAN relaxation, 128 runs (162 atoms): 99 to 1,332 s each on 16 vCPUs (AMD EPYC, Intel Xeon).", "HSE06 single point, 4 runs (162 atoms): 365 to 832 s each on 16 vCPUs (AMD EPYC, Intel Xeon)."]}